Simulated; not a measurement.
{"formula": "Sc3Mo4", "space_group": "I4/mmm", "property": "Bader charges", "method": {"name": "r²SCAN, with Bader's analysis of the density", "program": "our DFT code", "known_error": "In our tests on over 100 crystals, our DFT code's and VASP's mean charges of an element differed by 0.01 e in the median, and by about 0.3 e at most, in perchlorates, where our DFT code's match a calculation with all the electrons."}, "notes": ["Sites are numbered by element in the order of the structure's list, and are given only where an element's atoms differ by 0.05 e or more.", "A Bader charge is not an oxidation state: in a salt it's usually smaller, and in an alloy it also counts how the atoms share the space.", "Our own script averages the atoms' charges, and gives any maximum of the density on a bond between two like atoms of a non-metal or metalloid to those atoms.", "Electrons between the atoms, as in an electride, count as an atom's unless the density has a maximum there."], "values": {"mean_charges_e": {"Sc": 1.21, "Mo": -0.91}, "charges_of_unlike_sites_e": {"Sc1": 1.36, "Sc2": 1.14, "Mo1": -1.13, "Mo2": -0.69}, "mean_basin_volumes_Å3": {"Sc": 13.5, "Mo": 22.5}}, "structure": {"cell": {"a": 3.208, "c": 25.416}, "sites": [["Sc", "2a", 0, 0, 0], ["Sc", "4e", 0, 0, 0.302], ["Mo", "4e", 0, 0, 0.1278], ["Mo", "4e", 0, 0, 0.4254]], "relaxed_in": "r²SCAN", "starting_structure": "a calculated one from the Alexandria database"}, "ground_state": {"method": "r²SCAN", "program": "our DFT code", "energy_above_hull_meV_per_atom": 35, "magnetic_order": "none"}, "run_times": {"this_property": ["Our DFT code, r²SCAN single point with Bader charges (7 atoms, 675 k-points): 21 s on 4 vCPUs (AMD EPYC)."]}}